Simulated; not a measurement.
{"formula": "RbBO2", "space_group": "R-3c", "property": "lattice thermal conductivity", "of": {"temperature_K": 600}, "method": {"name": "the phonons' Boltzmann equation with three-phonon, four-phonon and isotope scattering, and wave-like tunnelling between branches, on forces from r²SCAN", "program": "The DFT code, phono3py 4.13 and FourPhonon 1.3, with our own scripts for the force constants", "known_error": "In our tests near 300 K, some in PBEsol, crystals that were too anharmonic for this method or had imaginary modes came out at 0.3 to 4 times the measured value."}, "notes": ["An element's sites are numbered in the order in which the structure lists them.", "Wavevectors q are in the reciprocal axes of the conventional cell. After ≡ comes the shortest equivalent one.", "The remaining notes are on the crystal's structure and ground state.", "The gap in r²SCAN is typically 20 to 30% too narrow, by our tests."], "caution": "Some of these results are doubtful; see the notes after them.", "values": {"conductivity_W_per_m_K": null}, "structure": {"cell": {"a": 13.178, "c": 7.719}, "sites": [["Rb", "18e", 0.4388, 0, 0.25], ["B", "18e", 0.1097, 0, 0.25], ["O", "18e", 0.2096, 0, 0.25], ["O", "18e", 0.8952, 0, 0.25]], "relaxed_in": "r²SCAN", "starting_structure": "a measured one from the Crystallography Open Database"}, "ground_state": {"method": "r²SCAN", "program": "dft", "energy_above_hull_meV_per_atom": 0, "magnetic_order": "none"}, "notes_on_the_results": {"notes": ["The conductivity isn't settled, since the calculation gives its phonons a mean width of 19.5% of their frequencies, counting none as over 100%, which is too wide for the method, whose limit is 8%. That width may be the method's error, since the crystal has stiff bonds, with phonons up to 1537 cm⁻¹, and where such bonds swing, as in a molecular ion, this method can overstate four-phonon scattering. Without four-phonon scattering, whose calculated rates are unsure once they are so high, the mean width would be 6.7%. The fitted force constants give no imaginary phonon.", "The solution itself came to 0.58 W/(m K), as a mean over directions. That and the figures below may be far off, and count as no values. In our tests, crystals that were too anharmonic mostly came out at 0.4 to 0.9 times their measured conductivities, but CuI at 4 times. The force constants were fitted to the forces in 58 randomly displaced supercells, with Born charges found by perturbation theory with r²SCAN.", "By direction, the solution came to 0.70 W/(m K) in the plane of a and b, and 0.32 along c.", "The heat capacity is 2.17 MJ/(m³ K). In displacements as large as classical thermal motion's, the cubic forces are 21% of the harmonic ones. The strongest bonds set that figure, which says little of a loosely held atom. Over all the modes, most of which carry little heat, the phonons' widths are on average 19.5% of their frequencies, and would be 6.7% without four-phonon scattering. Four-phonon collisions make 38% of the scattering of those that carry the heat.", "Half of the heat is carried by phonons below 40 cm⁻¹, and nine tenths below 116, in a spectrum that reaches 1537 and whose widest gap runs from 770 to 951. Half is carried by free paths of over 3.1 nm, in modes that hold 0.69% of the heat capacity. Half is carried by phonons that are faster than 1.7 km/s, and half by those that live longer than 1.2 ps. These medians follow whichever modes still carry the heat, so more scattering can raise them. Those figures are of the mean over directions. In the worst one, half of the heat is carried by modes that hold 0.42% of the heat capacity, and the carriers' velocities have a median component that way of 1.3 km/s, and their lifetimes a median of 1.7 ps. In the best, those are 0.36%, 1.5 km/s and 1.2 ps.", "By frequency, in steps of 50 cm⁻¹ from zero, the shares of the heat are 71, 16, 6, 2, 1, 0, 0 and 0%, with 5% above 400. By branch, counted from the lowest at each wavevector, the first 6 carry 25, 28, 18, 3, 1 and 1%, and the other 66 together 23%.", "These are the 8 modes with the largest shares of the heat on this mesh of 189 wavevectors, each with its number of equivalent wavevectors, its frequency, speed and lifetime, and their joint share: branch 3 at q = (1/3, 0, 0), ×6, 42 cm⁻¹, 3.8 km/s, 1.2 ps, 6.4%; branch 2 at q = (1/3, 0, 0), ×6, 22 cm⁻¹, 2.3 km/s, 2.5 ps, 4.9%; branch 1 at q = (1/3, 0, 0), ×6, 17 cm⁻¹, 1.7 km/s, 4.2 ps, 4.5%; branch 3 at q = (0, 1/3, 1/7), ×6, 46 cm⁻¹, 3.3 km/s, 1.3 ps, 4.2%; branch 2 at q = (0, 0, 1/7), ×2, 11 cm⁻¹, 1.7 km/s, 19 ps, 4.0%; branch 1 at q = (0, 0, 1/7), ×2, 11 cm⁻¹, 1.7 km/s, 19 ps, 4.0%; branch 2 at q = (0, 1/3, 1/7), ×6, 23 cm⁻¹, 2.1 km/s, 2.4 ps, 3.1%; branch 3 at q = (1/3, 0, 1/7), ×6, 44 cm⁻¹, 3.3 km/s, 0.95 ps, 3.1%. The modes nearest Γ also stand for the longer waves that the mesh misses, so their shares, and those of the lowest frequencies, depend on the mesh. The four-phonon rates are sampled at random, so the lifetime and share of a mode that is scattered mostly that way can be far off.", "It would be 28% higher without four-phonon scattering, 1% higher with one isotope of each element, and the same by relaxation times, which treat every collision as resisting the flow. Tunnelling between modes gives 66% of it, or 0.38 W/(m K), which is left out of the shares of the heat above. Our own correction for the longest sound waves, which phono3py's mesh samples poorly, gives 5% of the conductivity. In grains of 100 nm, whose walls scatter every phonon, it is 0.57 W/(m K), or 98% as much. That includes 0.38 W/(m K) of tunnelling, which was calculated again with the walls' scattering added to the modes' widths. Of the heat in those grains, tunnelling aside, half is carried below 42 cm⁻¹ and nine tenths below 126, and the lowest three branches carry 70%. With tunnelling, the conductivity within such a grain is 0.70 W/(m K) along a, 0.70 along b and 0.30 along c. Tunnelling isn't calculated again for the mean values without four-phonon scattering and with one isotope of each element, but is held at 0.38 W/(m K).", "By the fitted force constants, the lowest optical mode at Γ is 42 cm⁻¹, with 45% of its kinetic energy on Rb, 39% on O (32% on O2) and 16% on B; and the lowest mode of the waves that double the cell, at q = (0, 1/2, 1) ≡ (1/2, 1/2, 0), is 33 cm⁻¹, moving the atoms mostly along c, with 74% of its kinetic energy on Rb and 22% on O (12% on O1). Under 40 cm⁻¹ the fit can be off by tens of cm⁻¹, and can hide a weak instability. A mode can be low because its atoms are heavy, so these shares needn't show which atom is held most loosely.", "At 600 K its phonons are strongly damped. Heat then also shifts their frequencies, which is left out, and can change the value by a third or more. The widths and the four-phonon share may be too high, and the conductivity too low, since the crystal has stiff bonds, with phonons up to 1537 cm⁻¹, and where such bonds swing, as in a molecular ion, this method can overstate four-phonon scattering.", "A separate calculation of its harmonic spectrum, by frozen waves, found no imaginary mode at its own wavevectors."]}, "run_times": {"this_property": ["Drawing of randomly displaced supercells: 2 s on 4 vCPUs (AMD EPYC).", "r²SCAN single point, 58 runs: from 7 s (72 atoms, 4 k-points) to 60 s (120 atoms, 2×2×2 k-mesh) on 16 vCPUs, summing to 14 min.", "r²SCAN single point, 4 runs: from 14 s (96 atoms, 1 k-point) to 18 s (72 atoms, 2 k-points) on 4 vCPUs (AMD EPYC), summing to 66 s.", "r²SCAN DFPT permittivity and Born charges with their ground state (24 atoms, 3×3×3 k-mesh, further k-points of its own for the field's response): 14 s on 16 vCPUs (AMD EPYC).", "phono3py and FourPhonon, phonon Boltzmann transport with three-phonon scattering and randomly sampled four-phonon processes, after a fit of force constants to given forces (24 atoms, 189 three-phonon q-points): 2.9 min on 16 vCPUs (Intel Xeon).", "Together these used 4.5 vCPU-hours."]}}